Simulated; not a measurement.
{"formula": "Sr3TeO4Br2", "space_group": "Amm2", "property": "electric field gradients and quadrupole couplings", "method": {"name": "r²SCAN", "program": "dft", "known_error": "In our tests on 74 crystals, 83 quadrupole couplings of various elements lay typically 10% from the measured ones, and within 25% four times in five, though small ones can be far off."}, "notes": ["The gradients are for atoms at rest. Vzz is the tensor's principal value of largest size. A coupling is the size of eQVzz/h, for the isotope's tabulated quadrupole moment Q (Stone, IAEA, INDC(NDS)-0833, 2021). A site's number counts its element's sites in the structure's order.", "Spin–orbit coupling is left out, which can move the gradients at and beside Te. In our tests it moved some heavy elements' by next to nothing, and Bi's in Bi₂Se₃ by over half.", "The remaining notes are on the crystal's structure and ground state.", "The gap in r²SCAN is typically 20 to 30% too narrow, by our tests."], "values": {"sites": {"Sr1": {"Vzz_1e21_V_per_m2": -4.51, "asymmetry": 0.58, "isotope": "87Sr", "quadrupole_coupling_size_MHz": 33.3, "highest_NQR_line_MHz": 5.39}, "Sr2": {"Vzz_1e21_V_per_m2": 9.95, "asymmetry": 0.11, "isotope": "87Sr", "quadrupole_coupling_size_MHz": 73.3, "highest_NQR_line_MHz": 12.2}, "Sr3": {"Vzz_1e21_V_per_m2": -2.96, "asymmetry": 0.25, "isotope": "87Sr", "quadrupole_coupling_size_MHz": 21.9, "highest_NQR_line_MHz": 3.63}, "Te": {"Vzz_1e21_V_per_m2": -40.6, "asymmetry": 0.0}, "Br1": {"Vzz_1e21_V_per_m2": 4.83, "asymmetry": 0.65, "Vzz_axis": "along b", "isotope": "79Br", "quadrupole_coupling_size_MHz": 36.0, "highest_NQR_line_MHz": 19.3}, "Br2": {"Vzz_1e21_V_per_m2": 6.74, "asymmetry": 0.07, "Vzz_axis": "along a", "isotope": "79Br", "quadrupole_coupling_size_MHz": 50.3, "highest_NQR_line_MHz": 25.2}, "O": {"Vzz_1e21_V_per_m2": 9.81, "asymmetry": 0.46, "isotope": "17O", "quadrupole_coupling_size_MHz": 6.07, "highest_NQR_line_MHz": 1.75}}}, "structure": {"cell": {"a": 5.696, "b": 5.703, "c": 13.208}, "sites": [["Sr", "2a", 0, 0, 0], ["Sr", "2a", 0, 0, 0.3115], ["Sr", "2b", 0.5, 0, 0.5053], ["Te", "2b", 0.5, 0, 0.8435], ["Br", "2a", 0, 0, 0.6332], ["Br", "2b", 0.5, 0, 0.1448], ["O", "8f", 0.2714, 0.2292, 0.8991]], "relaxed_in": "r²SCAN", "starting_structure": "a calculated one, made by putting other elements into a structure from the Materials Project or the Crystallography Open Database and relaxing it with the learned potential PET-OMat"}, "ground_state": {"method": "r²SCAN", "program": "dft", "energy_above_hull_meV_per_atom": 0, "magnetic_order": "none"}, "notes_on_the_results": {"notes": ["By Löwdin's projections, Br1's p orbital along the axis of Vzz holds 1.79 electrons, and the two across it 1.82 each on average; Br2's p orbital along the axis of Vzz holds 1.79 electrons, and the two across it 1.83 each on average. These counts move charge from anions to cations, so they compare only between sites with like neighbours, and to about 0.03 electron. In our tests an imbalance of under 0.2 electron followed the gradient poorly."]}, "run_times": {"this_property": ["r²SCAN single point with electric field gradients (10 atoms, 200 k-points): 14 s on 4 vCPUs (Intel Xeon).", "r²SCAN single point (10 atoms, 200 k-points): 17 s on 4 vCPUs (Intel Xeon).", "Together these used 2.1 vCPU-minutes."]}}